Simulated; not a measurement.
{"formula": "La2TeO6", "space_group": "P2_12_12_1", "property": "band gap under pressure", "method": {"name": "r²SCAN, from cells of slightly less and more volume with the shape and atoms relaxed, at 0 K", "program": "dft", "known_error": "In our tests of r²SCAN on nine mostly stiff crystals without moments, the gap's dE/d ln V was on average 1.0 eV from the measured one and its dE/dP 7 meV per GPa, though a soft crystal's error per GPa can be many times that."}, "notes": ["The slopes leave out spin–orbit coupling, which can change them.", "The remaining notes are on the crystal's structure and ground state.", "The gap in r²SCAN is typically 20 to 30% too narrow, by our tests."], "caution": "Some of these results are doubtful; see the notes after them.", "values": {"gap_slope_with_pressure_meV_per_GPa": null, "gap_slope_with_log_volume_eV": null, "least_direct_gap_slope_with_log_volume_eV": null, "hydrostatic_bulk_modulus_GPa": 115}, "structure": {"cell": {"a": 5.527, "b": 9.481, "c": 10.396}, "sites": [["La", "4a", 0.0266, 0.1049, 0.4555], ["La", "4a", 0.0283, 0.2179, 0.8588], ["Te", "4a", 0.0407, 0.496, 0.3603], ["O", "4a", 0.0671, 0.8535, 0.0202], ["O", "4a", 0.1678, 0.9462, 0.2788], ["O", "4a", 0.176, 0.6341, 0.2472], ["O", "4a", 0.2018, 0.6371, 0.8252], ["O", "4a", 0.2157, 0.1115, 0.064], ["O", "4a", 0.2469, 0.5843, 0.491]], "relaxed_in": "r²SCAN", "starting_structure": "a calculated one from the Materials Project"}, "ground_state": {"method": "r²SCAN", "program": "dft", "energy_above_hull_meV_per_atom": 0, "band_gap_eV": 3.88, "band_gap_with_spin_orbit_eV": 3.88, "magnetic_order": "none"}, "notes_on_the_results": {"notes": ["With 2% less and more volume (steps of 0.02 in ln V), and the shape and atoms relaxed, the pressure changes by +2.38 and −2.23 GPa, which is a bulk modulus of 115 GPa. Each 1% of volume changes a by 0.23%, b by 0.38% and c by 0.39%.", "The r²SCAN gap changes by +87 meV when squeezed and by −96 meV when stretched. Those make no single slope. The squeezed side alone gives a dE/d ln V of −4.33 eV and the stretched side −4.81, and neither counts as a result.", "The least direct gap changes by +85 meV when squeezed and by −98 meV when stretched. Those make no single slope. The squeezed side alone gives a dE/d ln V of −4.27 eV and the stretched side −4.91, and neither counts as a result.", "The remaining notes are on the crystal's structure and ground state.", "Learned potentials relaxed some other structures of this formula and put them higher, and DFT didn't calculate them, so one may still be lower."]}, "run_times": {"this_property": ["r²SCAN relaxation in a fixed cell, 6 runs (36 atoms, 72 k-points): from 41 s (3 steps) to 1.8 min (4 steps) on 16 vCPUs (AMD EPYC), summing to 8.2 min.", "r²SCAN single point with band energies, 3 runs (36 atoms): from 18 s (16 k-points, bands at 15 k-points) to 60 s (24 k-points, bands at 66 k-points) on 16 vCPUs (AMD EPYC), summing to 1.7 min.", "Together these used 2.7 vCPU-hours."]}}